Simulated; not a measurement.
{"formula": "FrLiMgPo2", "space_group": "I-4m2", "property": "electric field gradients and quadrupole couplings", "method": {"name": "r²SCAN+rVV10", "program": "dft", "known_error": "In our tests on 74 crystals, 83 quadrupole couplings of various elements lay typically 10% from the measured ones, and within 25% four times in five, though small ones can be far off."}, "notes": ["The gradients are for atoms at rest. Vzz is the tensor's principal value of largest size. A coupling is the size of eQVzz/h, for the isotope's tabulated quadrupole moment Q (Stone, IAEA, INDC(NDS)-0833, 2021).", "Spin–orbit coupling is left out, which can move the gradients at and beside Po. In our tests it moved some heavy elements' by next to nothing, and Bi's in Bi₂Se₃ by over half.", "We haven't compared a gradient at Fr and Po with measurement, so the known error doesn't cover it.", "The remaining notes are on the crystal's structure and ground state.", "Nearly all the compounds of Fr and Po from which the hull is built are copies of like elements' compounds, so a missing competing phase is likelier than usual.", "Without spin–orbit coupling, the gap in r²SCAN+rVV10 of a compound of Pb, Bi or Po can be far wider than the real one, as it is in PbTe and Bi₂Te₃.", "With spin–orbit coupling a gap in r²SCAN+rVV10 is usually too narrow, so it needn't be nearer the real one than the gap without."], "values": {"sites": {"Fr": {"Vzz_1e21_V_per_m2": -4.09, "asymmetry": 0.0}, "Li": {"Vzz_1e21_V_per_m2": -0.006, "asymmetry": 0.0, "isotope": "7Li", "quadrupole_coupling_size_MHz": 0.0056, "highest_NQR_line_MHz": 0.0028}, "Mg": {"Vzz_1e21_V_per_m2": 0.35, "asymmetry": 0.0, "Vzz_axis": "along c", "isotope": "25Mg", "quadrupole_coupling_size_MHz": 1.67, "highest_NQR_line_MHz": 0.501}, "Po": {"Vzz_1e21_V_per_m2": -23.6, "asymmetry": 0.75}}}, "structure": {"cell": {"a": 4.742, "c": 16.035}, "sites": [["Fr", "2a", 0, 0, 0], ["Li", "2c", 0, 0.5, 0.25], ["Mg", "2d", 0, 0.5, 0.75], ["Po", "4e", 0, 0, 0.3545]], "relaxed_in": "r²SCAN+rVV10", "starting_structure": "a guess, made by putting other elements into another crystal's structure, with its cell estimated from like compounds, by learned potentials and a fit to DFT's volumes"}, "ground_state": {"method": "r²SCAN+rVV10", "program": "dft", "energy_above_hull_meV_per_atom": 0, "magnetic_order": "none"}, "run_times": {"this_property": ["r²SCAN+rVV10 single point with electric field gradients (5 atoms, 243 k-points): 17 s on 4 vCPUs (Intel Xeon)."]}}